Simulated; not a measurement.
{"formula": "Cs2Pu2Cl7", "space_group": "Cmmm", "property": "relaxed structure and formation energy", "method": {"name": "r²SCAN+rVV10", "program": "dft", "known_error": "On compounds of Pa to Cm in our tests, with or without rVV10, it missed over 50 measured formation enthalpies by 0.07 to 0.08 eV per atom and 147 volumes by 2.2% on average."}, "notes": ["A learned potential took the relaxation's first steps, and DFT finished it. No distortion of lower symmetry was looked for, except any that an order of spins or orbitals brings, so the crystal may be unstable against one.", "The values with spin–orbit coupling rest on a further run, with no atom moved and the spins started along c. All the others leave it out. With Pa to Cm we haven't tested the coupling's effect on the formation energy against measurement, and it can differ much between functionals and between programs.", "The hull is built from a list of measured and predicted phases of these elements, in the same method. Most of those were relaxed by a learned potential and then loosely by DFT, which in a few left the potential's cell as it was.", "In our tests the cohesive energies of Th to Cm missed by up to 1 eV per atom.", "The density takes Pu's mass number as 244.", "A label such as Cl1 counts that element's sites, in the structure's order.", "The formation energy is relative to bcc Cs, distorted δ-Pu (not its usual form, antiferromagnetic in r²SCAN+rVV10, unlike the real metal) and Cl₂ molecules.", "Our list of phases has no other structure of this formula, so none was compared.", "A partly filled 5f shell has several states in r²SCAN, and a calculation can end in one that is up to 0.1 eV per atom above the lowest, with another gap and another ranking of the magnetic orders. In our tests, r²SCAN's volumes for metals with moments on plutonium ran from 6% too small to 10% too large. In our tests, r²SCAN put plutonium's dihalides, Pu₂Cl₅ and Pu₂Br₅ 50 to 150 meV per atom below mixtures of the metal and the trihalide. That is doubtful, since a study of the phase diagram of Pu and PuCl₃ found no lower chloride (Los Alamos report LADC-5728).", "The moments on plutonium are the spins alone, without the orbital moment, which opposes the spin and is usually as large or larger. The real moments on plutonium, and their order, may be quite different, and in many such metals they vanish. With five 5f electrons plutonium's real moment is about 1 μB at most, and with six it is zero, so a larger spin here doesn't mean a larger real moment.", "Plutonium has no stable isotope, so this crystal is radioactive.", "Without a U, r²SCAN+rVV10 can turn an insulating oxide or halide with moments into a metal.", "r²SCAN+rVV10 can give a metal moments that are too large, or that the real one lacks, and can choose the wrong order."], "caution": "Some of these results are doubtful; see the notes after them.", "structure": {"cell": {"a": 8.98, "b": 10.583, "c": 7.628}, "sites": [["Cs", "4g", 0.2834, 0, 0], ["Pu", "4j", 0, 0.2196, 0.5], ["Cl", "2c", 0.5, 0, 0.5], ["Cl", "4k", 0, 0, 0.2818], ["Cl", "8m", 0.25, 0.25, 0.2723]], "relaxed_in": "r²SCAN+rVV10", "before_relaxation": {"source": "a calculated one from the Alexandria database", "space_group": "Cmmm", "cell": {"a": 9.125, "b": 10.565, "c": 7.943}, "sites": [["Cs", "4g", 0.2707, 0, 0], ["Pu", "4j", 0, 0.2211, 0.5], ["Cl", "2c", 0.5, 0, 0.5], ["Cl", "4k", 0, 0, 0.2901], ["Cl", "8m", 0.25, 0.25, 0.2808]]}}, "values": {"formation_energy_eV_per_atom": -2.418, "energy_above_hull_meV_per_atom": 28, "cohesive_energy_eV_per_atom": 4.07, "band_gap_eV": 0.0, "states_at_fermi_level_per_eV_per_atom": 0.74, "unenhanced_sommerfeld_coefficient_mJ_per_K2_per_mol_of_atoms": 1.74, "density_g_per_cm3": 4.59, "volume_Å3_per_atom": 32.95, "magnetic_order": "ferromagnetic", "kind_of_order_is_decided_in_this_method": false, "net_moment_μB_per_formula_unit": 11.0, "formation_energy_with_spin_orbit_eV_per_atom": -2.376, "band_gap_with_spin_orbit_eV": 0.0, "states_at_fermi_level_with_spin_orbit_per_eV_per_atom": 0.83, "dimensions_of_bonding": 3, "is_polar": false, "nearest_neighbours_Å": {"Pu–Cl": 2.86, "Cs–Cl": 3.33}, "neighbours": {"Cs": "8 Cl (2 at 3.33, 4 at 3.38 and 2 at 4.28 Å) and 1 Cs at 3.89 Å", "Pu": "7 Cl (6 at 2.86 and 1 at 2.97 Å)", "Cl1": "2 Pu at 2.97 Å (180° apart) and 4 Cs at 4.28 Å", "Cl2": "2 Pu at 2.86 Å (109° apart) and 2 Cs at 3.33 Å", "Cl3": "2 Pu at 2.86 Å (105° apart) and 2 Cs at 3.38 Å"}, "lowest_mixture_of_other_formulas": [{"formula": "Pu2Cl5", "space_group": "C2/c", "share_of_atoms": 0.636, "formation_energy_eV_per_atom": -2.505, "structure_is_from": "OQMD"}, {"formula": "CsCl", "space_group": "Pm-3m", "share_of_atoms": 0.364, "formation_energy_eV_per_atom": -2.341, "structure_is_from": "the Materials Project"}], "energy_above_that_mixture_meV_per_atom": 28}, "notes_on_the_results": {"notes": ["The states at the Fermi level are averaged over about 0.1 eV. Its bands overlap so little that this average may be what gives it most of them, so they and the Sommerfeld coefficient are only rough.", "Through its 7 Cl, Pu shares edges with 3 Pu, and a corner with 1 Pu. That count leaves out Cs.", "The magnetic order is undecided, since the lowest states are too close to rank with confidence.", "Any gap is under 0.05 eV, as the valence and conduction bands touch or nearly do. DFT can miss strong correlation in the 5f bands of plutonium, so the real states at the Fermi level may be quite different."]}, "run_times": {"relaxation_and_ground_state": ["The learned potential PET-OMat, first guess at the structure, which DFT may not use (11 atoms): 15 s on 4 vCPUs (Intel Xeon).", "r²SCAN+rVV10 single point, 5 runs (11 atoms, spin-polarised): from 60 s (72 k-points, light settings) to 3.5 min (60 k-points, light settings) on 4 vCPUs (Intel Xeon), summing to 9.1 min.", "r²SCAN+rVV10 single point, 13 runs (spin-polarised): from 27 s (22 atoms, 30 k-points, light settings) to 3.5 min (22 atoms, 144 k-points) on 16 vCPUs (Intel Xeon), summing to 12 min.", "r²SCAN+rVV10 relaxation (11 atoms, 96 k-points, spin-polarised, 8 steps): 3.3 min on 16 vCPUs (Intel Xeon).", "r²SCAN+rVV10 single point with band energies, 2 runs (11 atoms, 288 k-points, spin-polarised): 72 s (bands at 8 k-points) and 1.7 min (bands at 125 k-points) on 16 vCPUs (Intel Xeon).", "r²SCAN+rVV10 single point with density of states (11 atoms, 64 k-points, 512-point k-mesh for the density of states, spin-polarised): 55 s on 16 vCPUs (Intel Xeon).", "r²SCAN+rVV10+SOC single point with density of states (11 atoms, 64 k-points, 512-point k-mesh for the density of states): 4.9 min on 16 vCPUs (Intel Xeon).", "Together these used 7.1 vCPU-hours."]}}